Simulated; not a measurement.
{"formula": "Na2LiBi", "space_group": "P6_3/mmc", "property": "electric field gradients and quadrupole couplings", "method": {"name": "r²SCAN+rVV10", "program": "dft", "known_error": "In our tests on 74 crystals, 83 quadrupole couplings of various elements lay typically 10% from the measured ones, and within 25% four times in five, though small ones can be far off."}, "notes": ["The gradients are for atoms at rest. Vzz is the tensor's principal value of largest size. A coupling is the size of eQVzz/h, for the isotope's tabulated quadrupole moment Q (Stone, IAEA, INDC(NDS)-0833, 2021, and for Bi arXiv:2503.19488). The gradients are calculated with harder PAW data than usual, which can change the gradients at elements other than Bi by about a tenth.", "Spin–orbit coupling is left out, which can move the gradients at and beside Bi. In our tests it moved some heavy elements' by next to nothing, and Bi's in Bi₂Se₃ by over half.", "The remaining notes are on the crystal's structure and ground state.", "Without spin–orbit coupling, the gap in r²SCAN+rVV10 of a compound of Pb, Bi or Po can be far wider than the real one, as it is in PbTe and Bi₂Te₃.", "With spin–orbit coupling a gap in r²SCAN+rVV10 is usually too narrow, so it needn't be nearer the real one than the gap without."], "structure": {"cell": {"a": 5.052, "c": 9.711}, "sites": [["Na", "4f", "1/3", "2/3", 0.586], ["Li", "2b", 0, 0, 0.25], ["Bi", "2c", "1/3", "2/3", 0.25]], "relaxed_in": "r²SCAN+rVV10", "starting_structure": "a calculated one, made by putting other elements into a structure from the Materials Project or the Crystallography Open Database and relaxing it with the learned potential PET-OMat"}, "values": {"sites": {"Na": {"Vzz_1e21_V_per_m2": -0.34, "asymmetry": 0.0, "isotope": "23Na", "quadrupole_coupling_size_MHz": 0.853, "highest_NQR_line_MHz": 0.427}, "Li": {"Vzz_1e21_V_per_m2": 0.2, "asymmetry": 0.0, "isotope": "7Li", "quadrupole_coupling_size_MHz": 0.196, "highest_NQR_line_MHz": 0.098}, "Bi": {"Vzz_1e21_V_per_m2": 15.5, "asymmetry": 0.0, "Vzz_axis": "along c (towards a neighbouring Na)", "isotope": "209Bi", "quadrupole_coupling_size_MHz": 158, "highest_NQR_line_MHz": 26.4}}}, "ground_state": {"method": "r²SCAN+rVV10", "program": "dft", "energy_above_hull_meV_per_atom": 1, "magnetic_order": "none"}, "notes_on_the_results": {"notes": ["By Löwdin's projections, Bi's p orbital along the axis of Vzz holds 1.57 electrons, and the two across it 1.61 each on average. These counts move charge from anions to cations, so they compare only between sites with like neighbours, and to about 0.03 electron. In our tests an imbalance of under 0.2 electron followed the gradient poorly."]}, "run_times": {"this_property": ["r²SCAN+rVV10 single point with electric field gradients (8 atoms, 256 k-points, 800 eV cutoff): 34 s on 4 vCPUs (Intel Xeon).", "r²SCAN+rVV10 single point (8 atoms, 256 k-points): 16 s on 4 vCPUs (Intel Xeon).", "Together these used 3.3 vCPU-minutes."]}}